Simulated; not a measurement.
{"formula": "GeV4S8", "space_group": "F-43m", "property": "phonon spectrum", "method": {"name": "harmonic phonons by finite displacements in r²SCAN", "program": "The DFT code for the forces and phonopy 4.13 for the interpolation, with our own scripts for the force constants and sums", "known_error": "In our tests of r²SCAN on magnetic insulators, mostly with a U, the highest optical frequency at Γ, without any longitudinal shift, was typically 1% from the measured one and at worst 35% (17 crystals), and the entropy, which lacks the spins' part, up to 22% too low (4)."}, "notes": ["The force constants are from frozen waves at 4 distinct wavevectors, on a superlattice that is at least 13 Å across.", "Its magnetic state has less symmetry than its space group, as has any distortion that comes with it, which can split modes, and where it makes two kinds of one named point, the softer is listed.", "The sums over the modes are given whether or not the crystal survives to each temperature, and leave out anharmonicity, thermal expansion and the spins' part.", "An instability between the calculated wavevectors could be missed, as could a weak one to a uniform strain.", "The Debye temperature is that of a Debye spectrum with the same mean frequency, and can lie far from the usual one, which rests on the sound waves.", "The dispersion's lines are in the reciprocal axes of the conventional cell, and run from Γ up to the wave that doubles the primitive cell. A point with * is interpolated, which is least sure for the lowest branches, and can make a real mode imaginary. The moments make some equivalent directions unlike. Each line is only one of those, and its indices don't say which. Without the LO–TO splitting, its longitudinal modes may be too low at ζ = 0, and any interpolated point is less sure.", "The remaining notes are on the crystal's structure and ground state.", "r²SCAN can choose the wrong magnetic order, or give one to a crystal that really has none."], "caution": "Some of these results are doubtful; see the notes after them.", "structure": {"cell": {"a": 9.794}, "sites": [["Ge", "4a", 0, 0, 0], ["V", "16e", 0.3925, 0.3925, 0.3925], ["S", "16e", 0.134, 0.134, 0.134], ["S", "16e", 0.626, 0.626, 0.626]], "relaxed_in": "r²SCAN", "starting_structure": "a calculated one from the Materials Project"}, "values": {"has_imaginary_modes": false, "highest_frequency_cm-1": 434, "optical_frequencies_at_gamma_cm-1": [128, 134, 134, 140, 140, 150, 178, 178, 179, 187, 213, 213, 225, 226, 226, 226, 245, 251, 269, 295, 295, 309, 310, 310, 319, 320, 330, 333, 335, 335, 342, 343, 397, 423, 423, 432], "frequencies_at_zone_boundary_cm-1": {"L": [76, 80, 104, 108, 132, 140, 145, 147, 157, 157, 162, 195, 195, 206, 215, 226, 227, 246, 247, 251, 253, 257, 279, 285, 304, 308, 310, 315, 318, 319, 324, 337, 337, 341, 369, 389, 416, 421, 434], "X": [92, 92, 116, 116, 127, 127, 144, 144, 158, 164, 165, 165, 179, 222, 222, 238, 241, 241, 249, 249, 250, 278, 278, 279, 286, 310, 311, 311, 316, 319, 325, 335, 335, 339, 376, 392, 418, 418, 429]}, "dispersion_cm-1": {"(ζ, 0, 0)": {"ζ = 0": [0, 0, 0, 128, 134, 134, 140, 140, 150, 178, 178, 179, 187, 213, 213, 225, 226, 226, 226, 245, 251, 269, 295, 295, 309, 310, 310, 319, 320, 330, 333, 335, 335, 342, 343, 397, 423, 423, 432], "ζ = 1/2*": [60, 63, 87, 123, 127, 137, 143, 143, 159, 167, 172, 187, 193, 199, 215, 221, 234, 239, 242, 244, 250, 263, 284, 298, 299, 310, 314, 315, 320, 320, 328, 333, 337, 342, 362, 389, 421, 426, 427], "ζ = 1": [95, 96, 111, 116, 126, 143, 149, 152, 160, 165, 168, 193, 195, 197, 202, 212, 231, 243, 246, 255, 257, 264, 270, 293, 299, 309, 312, 313, 315, 319, 326, 335, 338, 338, 372, 384, 420, 421, 426]}, "(ζ, ζ, 0)": {"ζ = 0": [0, 0, 0, 128, 134, 134, 140, 140, 150, 178, 178, 179, 187, 213, 213, 225, 226, 226, 226, 245, 251, 269, 295, 295, 309, 310, 310, 319, 320, 330, 333, 335, 335, 342, 343, 397, 423, 423, 432], "ζ = 1/2*": [71, 85, 110, 115, 128, 136, 140, 142, 156, 159, 178, 187, 195, 204, 214, 227, 230, 241, 244, 250, 258, 258, 279, 285, 304, 308, 310, 316, 319, 320, 324, 335, 337, 342, 368, 389, 416, 424, 431], "ζ = 1": [92, 92, 116, 116, 127, 127, 144, 144, 158, 164, 165, 165, 179, 222, 222, 238, 241, 241, 249, 249, 250, 278, 278, 279, 286, 310, 311, 311, 316, 319, 325, 335, 335, 339, 376, 392, 418, 418, 429]}, "(ζ, ζ, ζ)": {"ζ = 0": [0, 0, 0, 128, 134, 134, 140, 140, 150, 178, 178, 179, 187, 213, 213, 225, 226, 226, 226, 245, 251, 269, 295, 295, 309, 310, 310, 319, 320, 330, 333, 335, 335, 342, 343, 397, 423, 423, 432], "ζ = 1/4*": [46, 49, 83, 120, 125, 134, 143, 146, 156, 164, 173, 188, 189, 209, 214, 225, 226, 236, 239, 249, 253, 261, 288, 293, 303, 309, 314, 317, 319, 321, 326, 335, 337, 341, 360, 392, 419, 424, 431], "ζ = 1/2": [76, 80, 104, 108, 132, 140, 145, 147, 157, 157, 162, 195, 195, 206, 215, 226, 227, 246, 247, 251, 253, 257, 279, 285, 304, 308, 310, 315, 318, 319, 324, 337, 337, 341, 369, 389, 416, 421, 434]}}, "density_of_states": {"bin_width_cm-1": 25, "percent_of_modes": [0, 0, 1, 3, 6, 9, 7, 6, 6, 10, 7, 6, 15, 9, 3, 3, 5, 3]}, "mean_frequency_cm-1": 249, "mean_frequency_by_element_cm-1": {"Ge": 198, "V": 227, "S": 267}, "debye_temperature_of_the_mean_frequency_K": 478, "widest_gap_cm-1": 18, "branch_groups": [{"branches": 35, "range_cm-1": [0, 376], "kinetic_energy_percent": {"S": 61, "V": 30}}, {"branches": 1, "range_cm-1": [384, 397], "kinetic_energy_percent": {"S": 78, "V": 22}}, {"branches": 3, "range_cm-1": [415, 434], "kinetic_energy_percent": {"S": 63, "V": 37}}], "zero_point_energy_meV_per_atom": 46.4, "vibrational_free_energy_meV_per_atom": {"50 K": 46, "100 K": 45, "200 K": 33, "298 K": 12, "600 K": -91, "1000 K": -287}, "vibrational_entropy_J_per_K_mol_atoms": {"50 K": 1.2, "100 K": 5.7, "200 K": 16.0, "298 K": 24.2, "600 K": 40.5, "1000 K": 52.9}, "isochoric_heat_capacity_J_per_K_mol_atoms": {"50 K": 3.2, "100 K": 10.5, "200 K": 18.9, "298 K": 21.9, "600 K": 24.1, "1000 K": 24.6}, "isochoric_specific_heat_at_298_K_J_per_g_K": 0.533, "mean_on_site_force_constant_N_per_m": {"Ge": 206, "V": 187, "S": 149}, "rms_displacement_along_one_axis_at_298_K_Å": {"Ge": 0.074, "V": 0.08, "S": 0.081}, "rms_displacement_along_one_axis_at_0_K_Å": {"Ge": 0.038, "V": 0.043, "S": 0.048}}, "measured": ["The measured highest infrared-active phonon that isn't an LO mode is 455 cm⁻¹, at 100 K, by infrared reflectivity, on a single crystal (Reschke et al., arXiv:1704.08602, 2017).", "A measured frequency includes anharmonicity, which a harmonic one leaves out, and a mode that the measurement doesn't see can lie higher.", "Measured: highest zone-centre phonon 454.9 cm⁻¹ (cubic lacunar spinel, single crystal, 100 K, infrared reflectivity)."], "ground_state": {"method": "r²SCAN", "program": "dft", "energy_above_hull_meV_per_atom": 4, "magnetic_order": "antiferromagnetic", "kind_of_order_is_decided_in_this_method": false}, "notes_on_the_results": {"notes": ["With so small a gap the electrons are smeared by 0.15 eV, as a metal's are, which can put some of them across it.", "The band gap in r²SCAN is too small for Born charges, so the LO–TO splitting is left out near Γ, and the top of each band of modes may be too low. So may the highest frequency, and any gap between the bands may be too wide or not be real.", "The zone's boundary is listed only where a wave doubles the cell. The softest mode there has 48% of its kinetic energy on V and 46% on S, and moves the atoms mostly across the wavevector.", "The forces are those of its calculated antiferromagnetic order at 0 K.", "The remaining notes are on the crystal's structure and ground state.", "The magnetic order is undecided, since the states that were compared may fill their orbitals differently.", "In its magnetic order, a distortion strains the crystal by up to 0.9% and shifts atoms by up to 0.03 Å, which is averaged out in the structure that is given.", "Calculated moments can open a gap as narrow as this crystal's in one that is really a metal, as r²SCAN's do in TaSe₂, though a real gap may also be wider."]}, "run_times": {"this_property": ["r²SCAN single point, 56 runs (spin-polarised): from 37 s (26 atoms, 108 k-points) to 3.3 min (52 atoms, 54 k-points) on 16 vCPUs (AMD EPYC), summing to 92 min.", "phonopy, phonon spectrum and thermal properties from given force constants (13 atoms): 2 s on 4 vCPUs (Intel Xeon).", "phonopy, phonon density of states from given force constants (13 atoms): 2 s on 4 vCPUs (Intel Xeon).", "phonopy, phonon dispersion from given force constants (13 atoms): 1 s on 4 vCPUs (Intel Xeon).", "Together these used 24 vCPU-hours."]}}